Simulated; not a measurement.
{"title": "GeH₂* → Ge* + H₂(g), bridging the two atoms of one dimer (Ge and Ge) on otherwise H-covered Ge(001)-2×1", "sort": "elimination from an adsorbed fragment", "process": "epitaxy on Ge from the vapour, or its doping, pretreatment or contamination", "equation": "GeH₂* → Ge* + H₂(g)", "surface": "H-covered Ge(001)-2×1: rows of dimers, eight to a cell. Each dangling bond bears H, except at the reacting site. The site is the two atoms of one dimer (Ge and Ge), which the group bridges. In the equation, * marks a group on the surface.", "series": [{"series": "elimination from an adsorbed fragment, as the reaction changes (crystal: Ge; face: (001)-2×1; cover of the other sites: H; bridging the two atoms of one dimer (Ge and Ge))", "what_changes": "the reaction", "here": "GeH₂* → Ge* + H₂(g)"}, {"series": "elimination from an adsorbed fragment, as the crystal changes (reaction: GeH₂* → Ge* + H₂(g); face: (001)-2×1; cover of the other sites: H; site: the two atoms of one dimer, bridged)", "what_changes": "the crystal", "here": "Ge, bridging the two atoms of one dimer (Ge and Ge)"}, {"series": "elimination from an adsorbed fragment, as the cover of the other sites changes (reaction: GeH₂* → Ge* + H₂(g); crystal: Ge; face: (001)-2×1; bridging the two atoms of one dimer (Ge and Ge))", "what_changes": "the cover of the other sites", "here": "H"}, {"series": "elimination from an adsorbed fragment, as the site changes (reaction: GeH₂* → Ge* + H₂(g); crystal: Ge; face: (001)-2×1; cover of the other sites: H)", "what_changes": "the site", "here": "bridging the two atoms of one dimer (Ge and Ge)"}], "method": {"slab": "The slab has 7 atomic layers, and was built at the bulk's r²SCAN+rVV10 lattice constants. Its lowest two layers are held, as is the underside's ending of H. The top's reconstruction and cover were chosen, and weren't tested against others. For this record DFT relaxed all but the 64 held atoms of the slab's 161 (Ge₁₁₃H₄₈), in a periodic cell of 16.00 by 16.00 Å at 90° (2.56 nm²) that is 25 Å high.", "dft": "Plane-wave PAW DFT in our DFT code, with a cutoff of 510 eV (around which the plane waves fade out), the single k-point (0.25, 0.25), Gaussian smearing of 0.02 eV and a dipole correction. Each gas is one molecule in a box, at the same cutoff. Structures were converged on r²SCAN+rVV10's own forces, to 0.03 eV/Å unless a doubt says otherwise, by our optimiser, in which a learned potential only chooses the next point. Each energy is then a single point with a search for lower electronic states, magnetic ones included. The values in HSE06-D3(BJ), rev-vdW-DF2 and RPBE are such single points on r²SCAN+rVV10's structures, and not those methods' own minima or saddles. RPBE has no dispersion term, so can put a state that dispersion binds, as it does a large adsorbed molecule, far too high.", "search": "Paths were searched with the potential PET-MAD (PET-MAD-S 1.6, learned from r²SCAN without spin), with D3(BJ) added. From 2 choices of reacting atoms it relaxed 109 poses with the bonds half made, tried to climb from 15 of them to saddles, and drove the bonds from 10 other starts, and found 15 paths, repeats included. 4 of the lowest paths were then tried in DFT. The record gives one that runs downhill from the gas if there is one, and otherwise the lowest, preferring those without side reactions. Each saddle has a negative curvature in DFT, and was followed down on both sides. A lower path, or another reaction altogether, may exist.", "clusters": "A value “on a cluster” is the slab's in HSE06-D3(BJ), plus the named method's less HSE06-D3(BJ)'s on H10Ge5, which is cut from each structure around the reacting atoms, with H on its 8 cut bonds. A gas is its own cluster. Those runs are our DFT code's, all-electron and scalar-relativistic, with the functionals in x2c-TZVPPall with added diffuse functions, and with no counterpoise correction. CCSD(T) is on restricted Hartree–Fock orbitals, with a frozen core and frozen natural orbitals, in x2c-TZVPPall, and MP2 adds the step to x2c-QZVPPall with diffuse functions, without extrapolating. Whatever the cluster leaves out, such as most of a molecule's binding by dispersion, stays the hybrid's. As a test of the cut, the change from r²SCAN+rVV10 to HSE06-D3(BJ) in the barrier differs by 0.01 eV between cluster and slab, or 1% of that value.", "zero_point_terms": "They are harmonic, from the vibrations of 5 atoms at and around the reacting bonds, with all the others held. Each is for r²SCAN+rVV10's own states, and needn't suit a method whose value is between others.", "warnings": "The optimiser's points go through the program's interface for dynamics, which can warn of a trajectory's energy whenever the search jumps to an unrelated structure. A real change of electronic state at a given structure shows against its single point, and is then listed as a doubt."}, "known_errors": ["This sort of step hasn't been checked against measurements. Where 17 of our saddles' energies from the gas were set against experiments, mostly for small molecules on silicon and metals, r²SCAN+rVV10 was off by 0.38 eV on average (70% of their mean size), and too low in 16. On the same structures the error was 0.30 eV (55%) in rev-vdW-DF2, 0.28 eV (51%) in RPBE.", "In 94 random steps of this kind, a second search with two to four times the tries found a path more than 0.1 eV lower, or one with no barrier, in 6, where barriers averaged 1.0 eV. Six slower ones hadn't ended, and neither search can find a mechanism that wasn't among its routes.", "On our structures, mostly of non-metals, VASP's single points repeated 133 of r²SCAN+rVV10's barriers to 0.008 eV on average (1% of their mean size), and 159 reaction energies to 0.012 eV (1%). A finer k-mesh moved such values by under 0.01 eV on average (under 1%), and by 0.17 eV at most.", "Energies are electronic ones, extrapolated to no smearing, with no zero-point, thermal or entropy terms and no spin–orbit coupling. They hold for this slab and coverage, and the slab's size wasn't varied for this case."], "doubts": ["Some of these results are doubtful; see the notes after them."], "reacting_bonds": {"site_and_mechanism": "the group's H leaves with one of its own H atoms", "bonds_to_form": ["H161–H160"], "bonds_to_break": ["Ge159–H161", "Ge159–H160"]}, "outcome": "One saddle was found on the path.", "values": [{"quantity": "barrier", "definition": "The energy of the saddle less that of the surface before the step. The path itself starts 0.21 eV above the latter, and no barrier between those two was calculated.", "eV": {"r²SCAN+rVV10": 1.13, "CCSD(T) on a cluster": 1.24, "HSE06-D3(BJ)": 1.13, "rev-vdW-DF2": 0.92, "RPBE": 0.97, "ωB97M-V on a cluster": 1.22}, "agreement": "The slab's 3 methods with dispersion span 0.21 eV, or 19% of r²SCAN+rVV10's value.", "zero_point_term_to_add_eV": {"r²SCAN+rVV10": -0.08}}, {"quantity": "reverse barrier", "definition": "The energy of the saddle less that of the path's end.", "eV": {"r²SCAN+rVV10": 0.43, "CCSD(T) on a cluster": 0.7, "HSE06-D3(BJ)": 0.5, "rev-vdW-DF2": 0.64, "RPBE": 0.67, "ωB97M-V on a cluster": 0.54}, "agreement": "The slab's 3 methods with dispersion span 0.21 eV, or 49% of r²SCAN+rVV10's value.", "zero_point_term_to_add_eV": {"r²SCAN+rVV10": 0.01}}, {"quantity": "reaction energy", "definition": "The energy of the products apart less that of the surface before the step. It's negative where the step releases energy. The surface after was relaxed from this path's end, and may not be in its lowest form.", "eV": {"r²SCAN+rVV10": 0.73, "CCSD(T) on a cluster": 0.57, "HSE06-D3(BJ)": 0.69, "rev-vdW-DF2": 0.32, "RPBE": 0.28, "ωB97M-V on a cluster": 0.72}, "agreement": "The slab's 3 methods with dispersion agree on the sign, and span 0.41 eV, or 56% of r²SCAN+rVV10's value. RPBE, without dispersion, has the same sign as r²SCAN+rVV10.", "zero_point_term_to_add_eV": {"r²SCAN+rVV10": -0.12}}, {"quantity": "reaction energy before anything leaves", "definition": "The energy of the path's end less that of the surface before the step.", "eV": {"r²SCAN+rVV10": 0.7, "CCSD(T) on a cluster": 0.53, "HSE06-D3(BJ)": 0.63, "rev-vdW-DF2": 0.29, "RPBE": 0.3, "ωB97M-V on a cluster": 0.68}, "agreement": "The slab's 3 methods with dispersion agree on the sign, and span 0.41 eV, or 59% of r²SCAN+rVV10's value. RPBE, without dispersion, has the same sign as r²SCAN+rVV10.", "zero_point_term_to_add_eV": {"r²SCAN+rVV10": -0.09}}, {"quantity": "desorption energy of what leaves", "definition": "The energy of the products apart less that of the path's end. It includes the surface's relaxation afterwards, and no barrier to it was searched for.", "eV": {"r²SCAN+rVV10": 0.03, "CCSD(T) on a cluster": 0.04, "HSE06-D3(BJ)": 0.06, "rev-vdW-DF2": 0.04, "RPBE": -0.01, "ωB97M-V on a cluster": 0.04}, "agreement": "The slab's 3 methods with dispersion agree on the sign, and span 0.03 eV.", "zero_point_term_to_add_eV": {"r²SCAN+rVV10": -0.03}}], "rate_constants": {"about": "log₁₀ of rates in s⁻¹ over one saddle at one site, by harmonic transition-state theory. Each takes its method's energies, and r²SCAN+rVV10's quantum vibrations of the atoms that the zero-point terms cover, with those under 50 cm⁻¹ raised to that. The spread is that of the methods with dispersion. It isn't the whole error, since tunnelling, other paths, anharmonic motion and the other atoms' entropy are left out. None is given where a barrier is too low for the theory, or from a molecule that the method binds by under 3kT. They haven't been checked against measurements, and aren't rates of growth or etching.", "tables": [{"of": "From the surface before the step over the saddle.", "rates": [{"celsius": 300, "log10_per_second": {"r²SCAN+rVV10": 3.7, "CCSD(T) on a cluster": 2.8, "HSE06-D3(BJ)": 3.7, "rev-vdW-DF2": 5.5, "RPBE": 5.1, "ωB97M-V on a cluster": 2.9}, "spread_in_decades": 2.7}, {"celsius": 400, "log10_per_second": {"r²SCAN+rVV10": 5.1, "CCSD(T) on a cluster": 4.3, "HSE06-D3(BJ)": 5.1, "rev-vdW-DF2": 6.7, "RPBE": 6.3, "ωB97M-V on a cluster": 4.5}, "spread_in_decades": 2.4}, {"celsius": 500, "log10_per_second": {"r²SCAN+rVV10": 6.1, "CCSD(T) on a cluster": 5.5, "HSE06-D3(BJ)": 6.1, "rev-vdW-DF2": 7.5, "RPBE": 7.2, "ωB97M-V on a cluster": 5.6}, "spread_in_decades": 2.0}]}]}, "states": {"about": "All of these are r²SCAN+rVV10's, unless a key names another method. An atom's number is its place in the cell, and a bonded neighbour is any atom within about 1.3 times the sum of the covalent radii, which at a saddle can be a mere contact. Energies count from the surface before the step, with any arriving gas far away. An imaginary wavenumber is from DFT's curvature along a direction that the optimiser's model gave, so its size is a lower limit. Stiff vibrations are the harmonic ones above 1300 cm⁻¹, of the atoms around the reacting bonds alone. Bader's charges are left out where their basins were doubtful, and on a slab with covalent bonds between like atoms, where their signs can mislead. Löwdin's are on another scale, and are too positive by the electrons that their orbitals miss, as their mean shows. A slab's gap and edges are those of the whole thin slab at its k-points, surface states and underside included, so they aren't the material's own. Those points omit Γ, so they can overstate even the slab's gap, and serve only to compare states. Where a molecule has no bound empty level, its LUMO is a state of its box. The dipole is the whole cell's, and is positive where its positive end is on top.", "in_order": [{"state": "the surface before the step", "is": "a minimum", "energy_eV": 0.0, "lengths_Å": {"H161–H160": 2.53, "Ge159–H161": 1.53, "Ge159–H160": 1.53}, "stiff_vibrations_per_cm": [2081, 2117], "bonded_neighbours_Å": {"Ge159": "H161 1.53, H160 1.53, Ge11 2.43, Ge12 2.43", "H160": "Ge159 1.53", "H161": "Ge159 1.53"}, "loewdin_charges_e": {"Ge159": 0.23, "H160": -0.01, "H161": -0.01, "mean of all atoms": 0.03}, "gap_eV": {"r²SCAN+rVV10": 1.7, "HSE06-D3(BJ)": 2.08}, "band_edges_from_the_vacuum_eV": {"r²SCAN+rVV10": {"highest_filled": -5.0, "lowest_empty": -3.3}, "HSE06-D3(BJ)": {"highest_filled": -5.16, "lowest_empty": -3.08}}, "dipole_e_Å": 0.25}, {"state": "the path's start", "is": "a minimum", "energy_eV": 0.21, "lengths_Å": {"H161–H160": 2.4, "Ge159–H161": 1.59, "Ge159–H160": 1.93}, "other_bonds_since_the_reactants": "Ge11–H160 formed"}, {"state": "the saddle", "is": "a saddle", "energy_eV": 1.13, "lengths_Å": {"H161–H160": 1.02, "Ge159–H161": 1.72, "Ge159–H160": 1.82}, "angles_deg": {"Ge159–H161–H160": 78, "Ge159–H160–H161": 68}, "imaginary_wavenumber_per_cm": 765, "stiff_vibrations_per_cm": [1402, 1668], "bonded_neighbours_Å": {"Ge159": "H161 1.72, H160 1.82, Ge12 2.54, Ge11 2.64", "H160": "Ge159 1.82", "H161": "Ge159 1.72"}, "loewdin_charges_e": {"Ge159": 0.09, "H160": 0.12, "H161": 0.04, "mean of all atoms": 0.03}, "gap_eV": {"r²SCAN+rVV10": 1.66, "HSE06-D3(BJ)": 2.03}, "dipole_e_Å": 0.27}, {"state": "the path's end", "is": "a minimum", "energy_eV": 0.7, "lengths_Å": {"H161–H160": 0.74, "Ge159–H161": 3.77, "Ge159–H160": 3.7}, "stiff_vibrations_per_cm": [4405], "bonded_neighbours_Å": {"Ge159": "Ge11 2.40, Ge12 2.40", "H160": "H161 0.74", "H161": "H160 0.74"}, "loewdin_charges_e": {"Ge159": 0.12, "H160": 0.03, "H161": 0.04, "mean of all atoms": 0.03}, "gap_eV": {"r²SCAN+rVV10": 1.12, "HSE06-D3(BJ)": 1.46}, "dipole_e_Å": 0.2}, {"state": "the surface after the step", "is": "a minimum", "bonded_neighbours_Å": {"Ge159": "Ge11 2.40, Ge12 2.40"}, "loewdin_charges_e": {"Ge159": 0.11, "mean of all atoms": 0.03}, "gap_eV": {"r²SCAN+rVV10": 1.12, "HSE06-D3(BJ)": 1.46}, "band_edges_from_the_vacuum_eV": {"r²SCAN+rVV10": {"highest_filled": -4.9, "lowest_empty": -3.78}, "HSE06-D3(BJ)": {"highest_filled": -5.01, "lowest_empty": -3.55}}, "dipole_e_Å": 0.18}, {"state": "the leaving gas", "is": "a molecule of H₂", "lengths_Å": {"H161–H160": 0.74}, "stiff_vibrations_per_cm": [4427], "bonded_neighbours_Å": {"H160": "H161 0.74", "H161": "H160 0.74"}, "loewdin_charges_e": {"H160": 0.04, "H161": 0.04, "mean of all atoms": 0.04}, "homo_lumo_gap_eV": {"r²SCAN+rVV10": 10.91, "HSE06-D3(BJ)": 11.49}}]}, "structures": {"about": "Positions in Å of the reacting groups and the atoms that hold them, with the vacuum along +z. The slab is periodic in its plane, so two bonded atoms may be printed a cell apart. The minima and saddles are r²SCAN+rVV10's.", "the path's start": "Ge11 8.86 8.01 15.14; Ge12 11.37 8.00 15.42; Ge159 10.22 7.94 17.64; H160 8.51 7.92 16.75; H161 10.12 9.52 17.54", "the saddle": "Ge11 8.83 7.97 15.21; Ge12 11.34 8.03 15.37; Ge159 10.07 7.65 17.53; H160 8.97 8.97 16.93; H161 9.65 9.32 17.62", "the path's end": "Ge11 8.52 8.03 15.46; Ge12 11.49 8.02 15.46; Ge159 10.00 6.92 16.99; H160 9.73 10.29 18.49; H161 10.25 10.11 18.99"}, "notes_on_the_results": {"doubts": ["As relaxed, the path's start differs from the surface as it was built and described: it has gained 1 Ge–H bond."]}, "run_times": ["relaxations with the learned potential PET-MAD and D3(BJ) (161 atoms): 28 s on 8 vCPUs (AMD EPYC).", "search for the step's paths with the learned potential PET-MAD and D3(BJ) (161 atoms): 4,194 s on 16 vCPUs (AMD EPYC).", "r²SCAN+rVV10 relaxation in our DFT code, with the learned potential PET-MAD choosing the steps, 2 runs (159 to 161 atoms): 90 to 420 s each on 16 vCPUs (AMD EPYC, Intel Xeon).", "r²SCAN+rVV10 single point in our DFT code, with a search for lower electronic states, 6 runs (159 to 161 atoms): 253 to 3,683 s each on 16 vCPUs (AMD EPYC, Intel Xeon).", "r²SCAN+rVV10 search for saddles and their ends in our DFT code, with the learned potential PET-MAD choosing the steps (161 atoms): 6,724 s on 16 vCPUs (Intel Xeon).", "r²SCAN+rVV10 relaxation of a molecule in our DFT code, with the learned potential PET-MAD choosing the steps (2 atoms): 21 s on 8 vCPUs (AMD EPYC).", "r²SCAN+rVV10 single point of a molecule in our DFT code, with a search for lower electronic states (2 atoms): 28 s on 8 vCPUs (AMD EPYC 9755).", "rev-vdW-DF2 single point of a molecule in our DFT code, with a search for lower electronic states (2 atoms): 11 s on 8 vCPUs (AMD EPYC 9755).", "RPBE single point of a molecule in our DFT code, with a search for lower electronic states (2 atoms): 6 s on 8 vCPUs (AMD EPYC 9755).", "HSE06-D3(BJ) single point of a molecule in our DFT code, with a search for lower electronic states (2 atoms): 10 s on 8 vCPUs (AMD EPYC 9755).", "rev-vdW-DF2 single point in our DFT code, with a search for lower electronic states (161 atoms): 286 s on 16 vCPUs (Intel Xeon).", "RPBE single point in our DFT code, with a search for lower electronic states (161 atoms): 533 s on 16 vCPUs (Intel Xeon).", "HSE06-D3(BJ) single point in our DFT code, with a search for lower electronic states (161 atoms): 47 s on one H100.", "rev-vdW-DF2 single points on 3 structures in our DFT code, with a search for lower electronic states (161 atoms): 886 s on 16 vCPUs (AMD EPYC 9755).", "RPBE single points on 3 structures in our DFT code, with a search for lower electronic states (161 atoms): 858 s on 16 vCPUs (AMD EPYC 9755).", "HSE06-D3(BJ) single points on 3 structures in our DFT code, with a search for lower electronic states (161 atoms): 118 s on one H100.", "r²SCAN+rVV10 force constants by finite differences in our DFT code, 4 runs (159 to 161 atoms): 780 to 2,502 s each on 16 vCPUs (AMD EPYC, Intel Xeon, Intel Xeon 6975P-C).", "r²SCAN+rVV10 force constants by finite differences in our DFT code (2 atoms): 30 s on 8 vCPUs (AMD EPYC 9755).", "single points of a molecule or a capped cluster in HSE06-D3(BJ), ωB97M-V, r²SCAN+rVV10, in a triple-zeta basis, in our DFT code, 5 runs (2 to 15 atoms): 4 to 31 s each on 8 vCPUs (AMD EPYC, Intel Xeon).", "CCSD(T) of a molecule or a capped cluster in a triple-zeta basis, with MP2 in a quadruple-zeta one, in our DFT code, 4 runs (13 to 15 atoms): 52 to 159 s each on 16 vCPUs (AMD EPYC).", "CCSD(T) of a molecule or a capped cluster in a triple-zeta basis, with MP2 in a quadruple-zeta one, in our DFT code (2 atoms): 4 s on 8 vCPUs (Intel Xeon)."]}